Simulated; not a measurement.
{"formula": "Nb2Se3S", "space_group": "P-6m2", "property": "plasma frequency and Fermi velocity", "method": {"name": "r²SCAN+rVV10", "program": "The DFT code and BoltzTraP2 26.3.1", "known_error": "In our tests on 28 metals, its plasma frequencies missed the measured ones by 13% in the median and were mostly too high, most of all in the magnets Fe and FeSn, at 1.7 and 2.6 times the measured."}, "notes": ["BoltzTraP2 interpolated the bands from 91 irreducible k-points. The sums over the Fermi surface are at 300 K, without spin–orbit coupling. The plasma frequency is Drude's, unscreened. All electrons are taken to have one mean free path λ, which isn't calculated. Correlations that make electrons heavier are left out.", "These are the figures of the magnetic order that is given, and can change much with that order.", "The remaining notes are on the crystal's structure and ground state.", "r²SCAN+rVV10 can give a metal moments that are too large, or that the real one lacks, and can choose the wrong order."], "caution": "The crystal's structure or ground state is in some doubt; see the notes after the results.", "structure": {"cell": {"a": 3.438, "c": 25.653}, "sites": [["Nb", "1a", 0, 0, 0], ["Nb", "1b", 0, 0, 0.5], ["Nb", "2h", "1/3", "2/3", 0.2456], ["Se", "2g", 0, 0, 0.1802], ["Se", "2g", 0, 0, 0.3111], ["Se", "2h", "1/3", "2/3", 0.4345], ["S", "2h", "1/3", "2/3", 0.0597]], "relaxed_in": "r²SCAN+rVV10", "starting_structure": "a calculated one from the Alexandria database"}, "values": {"plasma_frequency_eV": 1.48, "rms_fermi_velocity_1e5_m_per_s": 2.26, "resistivity_times_mean_free_path_1e-16_ohm_m2": 61.9, "lowest_plasma_frequency_eV": 1.06, "highest_plasma_frequency_eV": 1.66, "resistivity_times_mean_free_path_along_best_axis_1e-16_ohm_m2": 48.7, "resistivity_times_mean_free_path_along_worst_axis_1e-16_ohm_m2": 135, "spin_polarisation_of_current_percent": 33}, "ground_state": {"method": "r²SCAN+rVV10", "program": "dft", "energy_above_hull_meV_per_atom": 14, "magnetic_order": "ferromagnetic", "kind_of_order_is_decided_in_this_method": false}, "notes_on_the_results": {"notes": ["The plasma frequency is 1.66 eV in the ab plane and 1.06 along c, with a root mean square of 1.48.", "The resistivity times λ is 48.7 × 10⁻¹⁶ Ω m² in the ab plane and 135 along c, with a harmonic mean of 61.9.", "The mean plasma frequency is 1.21 eV for the majority spin and 0.86 eV for the minority spin, which add in squares. In these sums the two spins have 0.07 and 0.29 states per eV and atom, with root-mean-square velocities of 4.22 and 1.46 × 10⁵ m/s. With one relaxation time, the current's spin polarisation is 33%, in favour of the majority spin.", "The remaining notes are on the crystal's structure and ground state.", "The crystal's relaxation began in space group P3m1 with 12 atoms in the primitive cell, and ended within 0.03 Å of the higher symmetry of space group P-6m2.", "Another structure of this formula, one from OQMD in space group P3m1, lies 7 meV per atom below the crystal.", "The magnetic order is undecided, since the lowest states are too close to rank with confidence."]}, "run_times": {"this_property": ["r²SCAN+rVV10 single point with band energies, 3 runs (12 atoms, 392 k-points, spin-polarised): from 20 s (bands at 48 k-points) to 1.8 min (bands at 320 k-points) on 16 vCPUs (AMD EPYC), summing to 2.6 min.", "BoltzTraP2, band interpolation and Boltzmann transport, 2 runs (12 atoms, 10 bands): 3 s (48 irreducible k-points) and 3 s (91 irreducible k-points) on 4 vCPUs (AMD EPYC).", "Together these used 43 vCPU-minutes."]}}